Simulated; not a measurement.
{"formula": "CsSnI3", "space_group": "Pnma", "property": "relaxed structure and ground state", "method": {"name": "PBE", "program": "VASP 6.6.1", "in_general": "The crystal is relaxed with density functional theory in VASP, a plane-wave PAW code, using PBE, a GGA functional, with spin. DFT starts from a learned potential's guess (PET-MAD or PET-OMat) where that lies near the starting structure, and from the starting structure too where the guess goes far. A few collinear magnetic orders are tried wherever a moment survives, and the relaxation keeps the starting symmetry unless such an order lowers it. All this is at 0 K, for perfectly ordered crystals, without zero-point energy, spin–orbit coupling, a Hubbard U or long-range dispersion forces. VASP gives the energies, forces and stresses, and our own optimiser moves the atoms and the cell, with the stress corrected for the finite cutoff.", "caveats": ["Spin–orbit coupling, which is left out, may narrow this gap. In our tests on 207 iodides, pooled over methods from PBE and r²SCAN to hybrids and G₀W₀, it took 0.2 eV off the gap in the median, and up to 0.5.", "Two forms have this group. This is the black perovskite, and the yellow form is calculated apart."]}, "structure": {"cell": {"a": 8.949, "b": 12.508, "c": 8.679}, "sites": [["Cs", "4c", 0.0589, 0.25, 0.5175], ["Sn", "4a", 0, 0, 0], ["I", "4c", -0.0055, 0.25, 0.0634], ["I", "8d", 0.2081, 0.5325, 0.294]], "relaxed_in": "PBE", "starting_structure": "a calculated one from the Materials Project", "before_relaxation": {"space_group": "Pnma", "cell": {"a": 8.678, "b": 12.624, "c": 8.73}, "sites": [["Cs", "4c", 0.005, 0.25, 0.4906], ["Sn", "4a", 0, 0, 0], ["I", "4c", 0.0004, 0.25, 0.0198], ["I", "8d", 0.2024, 0.5083, 0.2972]]}}, "values": {"volume_Å3_per_atom": 48.57, "density_g_per_cm3": 4.32, "formation_energy_eV_per_atom": -0.965, "band_gap_eV": 0.83, "least_direct_gap_eV": 0.83, "magnetic_order": "none"}, "notes_on_the_results": {"notes": ["Relaxed CsSnI₃: space group Pnma, 20 atoms in the primitive cell, 48.57 Å³ per atom, 4.32 g/cm³", "Neighbours: Cs has 8 I at 3.96 to 4.25 Å [1 more I at 4.77 Å]. Sn has 6 I (2 at 3.18 and 4 at 3.19 Å) [SnI₆ octahedron]. I1 has 2 Sn at 3.18 Å (160° apart) and 2 Cs at 3.96 and 3.98 Å. I2 has 2 Sn at 3.19 Å (156° apart) and 3 Cs (1 at 3.97, 1 at 4.18 and 1 at 4.25 Å).", "DFT ends in this structure both from the starting structure and from a learned potential's guess.", "Formation energy: −0.965 eV per atom, from bcc Cs (space group Im-3m), grey Sn (space group Fd-3m) and solid I₂ (space group Cmce).", "Magnetism: no moments survive from a start with parallel spins.", "Band gap (PBE): 0.83 eV, direct, at Γ. Spin–orbit coupling, which is left out, may narrow this gap. In our tests on 207 iodides, pooled over methods from PBE and r²SCAN to hybrids and G₀W₀, it took 0.2 eV off the gap in the median, and up to 0.5."]}, "run_times": {"this_calculation": ["VASP, PBE single point, 2 runs (20 atoms, 8 k-points, spin-polarised, light settings): 97 s to 1.7 min each on 32 vCPUs.", "The learned potential PET-OMat, finite-difference Hessian to precondition DFT's relaxation, 3 runs (20 atoms): 9 s each on 4 vCPUs, summing to 27 s.", "VASP, PBE relaxation, 3 runs (20 atoms): from 4.0 min (24 k-points, 3 steps) to 7.8 min (8 k-points, 9 steps) on 32 vCPUs (AMD EPYC), summing to 19 min.", "VASP, PBE single point with band energies (20 atoms, 24 k-points, bands at 56 k-points): 13 min on 32 vCPUs (Intel Xeon).", "Together these used 19 vCPU-hours."]}}